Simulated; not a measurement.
{"material": "amorphous SiO₂/largely crystalline HfO₂ with an oxide layer of 75% Al and 25% Gd", "family": "dipole layers between amorphous silica and largely crystalline hafnia", "design": {"dopant": "Al", "codopant": "Gd", "share": 25}, "added_cations_1e14_per_cm2": {"Al": 5.44, "Gd": 1.81}, "method": "Learned potentials made this structure. NEP89 quenched the two films, and PET-MAD relaxed them, and then, with every mass set to 25 u, melted the middle of the stack at 5000 K, held it at 3200 K for 4.5 ps, cooled it to 1400 K in 9 ps and then to 100 K, and relaxed it. r²SCAN in VASP at 420 eV (PAW, Γ point, dipole correction) then relaxed it for up to 12 steps, towards 0.12 eV/Å. Atoms tagged 0 stayed where the potentials put them, and those tagged 2 moved as one body. A threshold shift is the vacuum step of a blank, which is the same stack with a layer of HfO₂, less this stack's. The learned potential is poor for open 4f shells, so it melted Y in place of Gd, and only the DFT relaxation tells the two apart. There Gd is trivalent, with its 4f electrons held in the core, so their levels are left out of the gap. Our DFT code has no PAW file of Eu, Gd or Yb with 4f in the core, so VASP calculated these cells. The undoped ones are our DFT code's.", "check_against_measurements": "This method missed its check: for six elements, differences between mean shifts were 0.32 V off, where 0.25 was allowed and predicting no change gives 0.44. That supports a large change's direction, and not its size. The other quantities are unchecked. Measured with Al alone, in other stacks: +40 mV for each 10¹⁴/cm² (Suarez-Segovia et al., IEEE Electron Device Letters), and +0.12 V for 0.56 nm of its oxide (Zheng et al., IEEE Transactions on Electron Devices, 2022). Measured with Gd alone, in other stacks: about −0.35 V from a cap of unknown dose, though +0.11 V without the gate's silicon overlayer (Caraveo-Frescas et al., Applied Physics Letters, 2012).", "limits": "There is no silicon channel, gate metal or fixed charge, and the layer was put at the interface by hand. The potentials have no explicit long-range electrostatics. PET-MAD's energies favour large dipoles more than r²SCAN's do, so it probably exaggerates differences between layers. The slab's free faces can set its gap. The melt's height is fixed by an assumed volume for each oxide, which the added thickness mostly repeats.", "note": "This is one small glass. Its step scatters from glass to glass by 0.6 to 1.2 V, depending on the layer, so only the mean of many is a prediction. A state's shares are of its weight inside VASP's PAW spheres, and another division would give other shares.", "zero_of_the_shifts": "The blank only adds HfO₂ to HfO₂, which should shift nothing, yet its vacuum step lies 0.26 ± 0.05 V from that of the stack with no layer, for an unknown cause. So the zero of these shifts is unsure by about that much, and those from the blank were mostly more negative than the measured ones. This layer's mean shift is negative from the blank and positive from the stack with no layer, so the calculation doesn't show which way it moves a threshold.", "threshold_shift_of_all_cells_V": {"mean": -0.094, "standard_error": 0.076, "cells": 127, "mean_from_the_stack_with_no_layer": 0.171}, "r2SCAN": {"vacuum_step_hafnia_less_silica_eV": -1.834, "slab_gap_eV": 4.027, "highest_filled_state_shares": {"O": 0.9, "Si": 0.0, "Hf": 0.1, "Al": 0.0, "Gd": 0.0}, "lowest_empty_state_shares": {"O": 0.14, "Si": 0.0, "Hf": 0.86, "Al": 0.0, "Gd": 0.0}, "threshold_shift_V": 0.01, "largest_force_left_eV_per_angstrom": 0.088, "dopants": {"Al": {"effective_coordination_number": 3.99, "oxygen_bond_angstrom": 1.781, "share_of_its_oxygens_on_Si": 0.44, "share_of_its_oxygens_on_Hf": 0.44}, "Gd": {"effective_coordination_number": 4.59, "oxygen_bond_angstrom": 2.25, "share_of_its_oxygens_on_Si": 0.25, "share_of_its_oxygens_on_Hf": 0.62}}, "Si_O_Si_bridges": 43, "oxygens_on_one_Si": 10, "O_O_bonds": 0}, "structure_from_the_learned_potentials": {"cell_angstrom": [10.5, 10.5, 29.0], "elements": "O Si O O O O O O Si Si O O O Si O O O Si O O Si O O O Si Si O Si Si Si Si O O O O O O Si Si O Si O Si O O O O O Si Si O O O Si O O O Si O O Si O Si O O Si Si O O O O O Hf O O O Hf O O O O O O O O O Hf O Hf O O O O O O O Hf O O O O O Hf O Hf O O O Hf O Hf Hf Hf O O O Hf O Hf Hf O O O Hf Hf O Hf O Hf O O Hf O O O Hf O Hf Hf Hf O Hf O O O O O Al Al O O Al Al O O Gd Al Al O O O O O Gd", "tags": "11000011000111110101000110110001100010001001010111000100100101010110100021211122221122221212212211122111121222221212111121122122212211111212211111111111111111111111", "positions_angstrom": [[9.396, 3.584, 12.339], [0.65, 1.42, 9.489], [7.84, 9.416, 5.905], [8.157, 5.403, 7.695], [1.144, 0.239, 6.152], [3.814, 4.537, 5.893], [7.772, 8.93, 10.117], [6.947, 0.87, 9.856], [5.002, 1.686, 6.428], [2.759, 5.348, 6.855], [5.724, 2.92, 5.682], [4.396, 3.304, 13.068], [5.209, 9.525, 10.623], [4.603, 9.853, 12.103], [6.663, 4.671, 12.178], [6.526, 7.308, 11.595], [7.448, 3.324, 9.203], [10.172, 4.143, 11.069], [1.737, 1.59, 8.274], [0.433, 10.263, 12.734], [8.158, 5.497, 6.067], [0.932, 2.723, 5.954], [3.029, 6.828, 6.274], [9.161, 4.96, 10.074], [10.498, 7.084, 11.478], [9.995, 9.21, 8.958], [10.388, 8.224, 10.31], [2.789, 3.095, 13.628], [6.322, 9.556, 6.471], [4.019, 7.942, 6.89], [8.679, 4.283, 8.745], [5.075, 5.646, 10.321], [0.562, 5.526, 11.343], [1.177, 5.092, 6.754], [6.14, 9.698, 8.089], [0.122, 8.522, 5.909], [3.011, 9.854, 12.126], [4.744, 5.787, 8.752], [5.435, 4.437, 6.136], [9.903, 0.354, 9.007], [5.718, 5.933, 11.826], [5.652, 0.36, 5.811], [0.051, 3.935, 6.532], [4.813, 6.311, 13.123], [9.838, 3.474, 7.927], [5.335, 2.708, 10.587], [8.956, 8.503, 7.945], [1.526, 0.628, 10.556], [1.757, 0.42, 12.126], [6.272, 2.237, 9.322], [4.578, 7.365, 8.326], [5.369, 8.294, 6.058], [9.338, 4.465, 5.578], [7.807, 8.248, 11.624], [8.583, 6.984, 5.667], [2.973, 9.179, 6.799], [0.274, 2.848, 10.248], [1.333, 9.26, 6.756], [5.412, 1.902, 7.973], [5.108, 0.863, 12.469], [9.041, 8.372, 6.323], [7.824, 9.52, 12.596], [1.845, 1.586, 6.654], [8.974, 7.2, 12.05], [5.596, 4.886, 7.698], [5.455, 2.433, 12.171], [6.491, 9.834, 9.655], [3.397, 1.702, 6.245], [0.898, 7.375, 12.865], [3.217, 5.222, 8.438], [0.969, 8.95, 8.313], [6.674, 5.241, 5.438], [6.502, 7.779, 23.136], [6.625, 2.697, 19.745], [10.458, 6.04, 23.509], [1.363, 2.816, 18.423], [7.025, 0.26, 13.896], [9.844, 8.464, 14.946], [2.4, 9.537, 23.557], [5.204, 9.528, 23.506], [2.718, 4.281, 21.733], [10.499, 4.292, 21.546], [8.476, 0.221, 15.161], [9.139, 2.598, 19.798], [2.4, 6.031, 23.55], [7.974, 0.782, 21.745], [6.5, 0.78, 23.133], [7.646, 9.533, 23.562], [10.048, 2.431, 17.622], [0.005, 0.784, 21.549], [5.298, 9.116, 13.374], [10.45, 2.544, 23.5], [2.724, 0.782, 21.741], [0.909, 8.775, 17.241], [5.255, 7.774, 21.548], [7.977, 7.786, 21.752], [5.469, 9.765, 16.945], [6.908, 2.266, 13.01], [8.408, 3.788, 17.509], [5.248, 4.278, 21.54], [2.394, 2.536, 23.551], [4.638, 2.672, 17.401], [7.652, 0.904, 19.487], [7.148, 7.422, 14.661], [4.912, 3.518, 19.134], [0.007, 7.798, 21.557], [7.597, 3.972, 14.863], [7.971, 4.288, 21.74], [3.838, 6.031, 22.023], [7.641, 2.533, 23.551], [9.089, 6.036, 22.036], [1.25, 4.285, 23.129], [1.816, 4.243, 19.706], [5.253, 0.775, 21.545], [8.802, 0.758, 17.864], [5.203, 6.024, 23.501], [7.812, 7.856, 19.208], [3.58, 5.16, 19.276], [2.652, 8.437, 16.217], [0.321, 6.841, 17.334], [5.199, 2.532, 23.498], [1.405, 6.612, 15.597], [3.55, 10.101, 17.141], [1.256, 7.786, 23.139], [1.251, 0.785, 23.134], [0.702, 5.553, 18.788], [3.84, 9.532, 22.028], [7.646, 6.029, 23.56], [9.084, 2.537, 22.026], [6.109, 7.958, 18.124], [10.456, 9.544, 23.52], [3.835, 2.532, 22.022], [3.388, 2.641, 19.991], [10.417, 3.49, 16.03], [8.338, 9.565, 20.027], [4.737, 6.418, 17.712], [6.164, 5.187, 18.816], [6.496, 4.281, 23.128], [9.729, 9.91, 16.545], [9.093, 9.537, 22.04], [2.725, 7.784, 21.744], [7.917, 4.28, 19.337], [6.13, 0.166, 18.538], [0.568, 0.902, 16.666], [5.79, 0.546, 15.483], [2.922, 7.117, 17.743], [8.625, 6.115, 19.865], [8.789, 7.024, 14.876], [0.946, 5.803, 14.04], [2.038, 9.34, 14.649], [2.171, 1.853, 12.795], [7.883, 3.856, 13.123], [9.02, 4.498, 15.789], [4.697, 8.005, 15.841], [4.945, 5.261, 16.214], [2.659, 1.63, 16.943], [0.627, 8.909, 13.779], [5.48, 7.527, 14.231], [3.194, 2.655, 15.139], [9.67, 5.582, 14.212], [1.948, 4.447, 13.583], [9.057, 8.299, 17.787], [9.106, 6.16, 16.492], [5.405, 3.394, 15.449]]}, "structure_after_r2SCAN": {"cell_angstrom": [10.5, 10.5, 29.0], "elements": "O Si O O O O O O Si Si O O O Si O O O Si O O Si O O O Si Si O Si Si Si Si O O O O O O Si Si O Si O Si O O O O O Si Si O O O Si O O O Si O O Si O Si O O Si Si O O O O O Hf O O O Hf O O O O O O O O O Hf O Hf O O O O O O O Hf O O O O O Hf O Hf O O O Hf O Hf Hf Hf O O O Hf O Hf Hf O O O Hf Hf O Hf O Hf O O Hf O O O Hf O Hf Hf Hf O Hf O O O O O Al Al O O Al Al O O Gd Al Al O O O O O Gd", "tags": "11000011000111110101000110110001100010001001010111000100100101010110100021211122221122221212212211122111121222221212111121122122212211111212211111111111111111111111", "positions_angstrom": [[9.406, 3.586, 12.321], [0.651, 1.42, 9.483], [7.84, 9.416, 5.905], [8.157, 5.403, 7.695], [1.144, 0.239, 6.152], [3.814, 4.537, 5.893], [7.784, 8.929, 10.105], [6.953, 0.87, 9.855], [5.002, 1.686, 6.428], [2.759, 5.348, 6.855], [5.724, 2.92, 5.682], [4.365, 3.299, 13.018], [5.216, 9.521, 10.613], [4.594, 9.846, 12.087], [6.662, 4.666, 12.157], [6.543, 7.293, 11.574], [7.448, 3.324, 9.203], [10.189, 4.147, 11.055], [1.737, 1.59, 8.274], [0.415, 10.25, 12.691], [8.158, 5.497, 6.067], [0.932, 2.723, 5.954], [3.029, 6.828, 6.274], [9.161, 4.96, 10.073], [10.515, 7.09, 11.463], [9.995, 9.21, 8.958], [10.401, 8.227, 10.3], [2.764, 3.091, 13.587], [6.322, 9.556, 6.471], [4.019, 7.942, 6.89], [8.679, 4.283, 8.745], [5.067, 5.644, 10.321], [0.574, 5.535, 11.308], [1.177, 5.092, 6.754], [6.14, 9.698, 8.089], [0.122, 8.522, 5.909], [3.002, 9.844, 12.105], [4.744, 5.787, 8.752], [5.435, 4.437, 6.136], [9.903, 0.354, 9.007], [5.721, 5.93, 11.812], [5.652, 0.36, 5.811], [0.051, 3.935, 6.532], [4.818, 6.308, 13.112], [9.838, 3.474, 7.927], [5.324, 2.704, 10.564], [8.956, 8.503, 7.945], [1.536, 0.62, 10.533], [1.747, 0.407, 12.101], [6.274, 2.234, 9.313], [4.578, 7.365, 8.326], [5.369, 8.294, 6.058], [9.338, 4.465, 5.578], [7.812, 8.247, 11.61], [8.583, 6.984, 5.667], [2.973, 9.179, 6.799], [0.293, 2.854, 10.237], [1.333, 9.26, 6.756], [5.412, 1.902, 7.973], [5.101, 0.856, 12.452], [9.041, 8.372, 6.323], [7.802, 9.528, 12.565], [1.845, 1.586, 6.654], [8.994, 7.217, 12.045], [5.596, 4.886, 7.698], [5.438, 2.424, 12.143], [6.499, 9.834, 9.649], [3.397, 1.702, 6.245], [0.918, 7.379, 12.849], [3.217, 5.222, 8.438], [0.969, 8.95, 8.313], [6.674, 5.241, 5.438], [6.477, 7.828, 22.996], [6.617, 2.741, 19.631], [10.433, 6.089, 23.37], [1.319, 2.871, 18.359], [7.026, 0.27, 13.857], [9.834, 8.477, 14.903], [2.375, 9.585, 23.417], [5.18, 9.577, 23.366], [2.694, 4.33, 21.593], [10.474, 4.341, 21.406], [8.498, 0.258, 15.078], [9.11, 2.64, 19.693], [2.376, 6.08, 23.411], [7.95, 0.831, 21.605], [6.476, 0.828, 22.993], [7.622, 9.582, 23.422], [10.033, 2.455, 17.535], [-0.019, 0.832, 21.409], [5.285, 9.098, 13.349], [10.426, 2.593, 23.36], [2.7, 0.83, 21.602], [0.886, 8.812, 17.185], [5.231, 7.822, 21.408], [7.952, 7.835, 21.612], [5.458, 9.746, 16.915], [6.894, 2.268, 12.983], [8.414, 3.82, 17.417], [5.223, 4.327, 21.4], [2.37, 2.584, 23.412], [4.683, 2.702, 17.324], [7.628, 0.941, 19.379], [7.138, 7.434, 14.647], [4.921, 3.573, 19.035], [-0.018, 7.846, 21.417], [7.617, 3.999, 14.811], [7.946, 4.336, 21.6], [3.814, 6.079, 21.883], [7.617, 2.582, 23.411], [9.064, 6.085, 21.896], [1.226, 4.334, 22.989], [1.806, 4.297, 19.601], [5.229, 0.824, 21.405], [8.757, 0.802, 17.759], [5.179, 6.073, 23.362], [7.791, 7.9, 19.124], [3.584, 5.209, 19.184], [2.636, 8.48, 16.189], [0.309, 6.892, 17.274], [5.175, 2.58, 23.358], [1.391, 6.649, 15.554], [3.55, 10.097, 17.126], [1.232, 7.835, 23.0], [1.227, 0.834, 22.994], [0.691, 5.592, 18.712], [3.816, 9.581, 21.888], [7.622, 6.078, 23.42], [9.06, 2.585, 21.886], [6.076, 7.981, 18.079], [10.432, 9.593, 23.38], [3.81, 2.581, 21.882], [3.383, 2.688, 19.862], [10.429, 3.5, 15.95], [8.342, 9.612, 19.908], [4.699, 6.452, 17.649], [6.163, 5.22, 18.701], [6.472, 4.329, 22.988], [9.712, 9.946, 16.48], [9.068, 9.585, 21.9], [2.7, 7.833, 21.604], [7.907, 4.324, 19.222], [6.106, 0.178, 18.483], [0.548, 0.924, 16.638], [5.806, 0.483, 15.441], [2.885, 7.156, 17.699], [8.606, 6.159, 19.748], [8.786, 7.044, 14.84], [0.951, 5.818, 14.011], [2.005, 9.4, 14.64], [2.145, 1.848, 12.762], [7.882, 3.837, 13.08], [9.047, 4.525, 15.718], [4.671, 8.01, 15.812], [4.88, 5.301, 16.152], [2.671, 1.645, 16.944], [0.62, 8.916, 13.753], [5.47, 7.53, 14.218], [3.171, 2.646, 15.091], [9.681, 5.609, 14.18], [1.938, 4.455, 13.541], [8.997, 8.351, 17.684], [9.117, 6.178, 16.448], [5.401, 3.44, 15.36]]}, "run_times": ["melt and quench of 2 cells with the learned potential PET-MAD, 64 runs (164 atoms): 2,095 to 5,584 s each on 4 vCPUs (AMD EPYC, Intel Xeon).", "r²SCAN relaxation in VASP, 128 runs (164 atoms): 663 to 18,390 s each on 16 vCPUs (AMD EPYC, Intel Xeon).", "HSE06 single point in VASP, 4 runs (164 atoms): 1,049 to 1,639 s each on 16 vCPUs (AMD EPYC, Intel Xeon)."]}